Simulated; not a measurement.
{"formula": "Ni4CuAl2", "space_group": "P2_1/m", "property": "orbital make-up of the electronic states", "method": {"name": "r²SCAN, with Löwdin's projections of the states", "program": "our DFT code", "known_error": "In our tests on 61 crystals, our DFT code and VASP agreed within 0.05 eV on a centre and 1 point on a share nine times in ten, but another choice of orbitals often changes a share by 10 to 60% of itself, and typically moves a centre by 0.1 eV, or by 0.3 for an early metal's d and 0.7 for a metal's p."}, "notes": ["Our DFT code projects the states on free atoms' orbitals, made orthogonal by Löwdin's method, and our own script averages over energy, so counts and shares are approximate.", "A shell's centre is the mean energy of the middle 80% of its filled states, over all its element's atoms, and its marks are the means around their 10% and 90% points. Its count includes its share of the bonds, so a formally empty shell has one too.", "Energies are from the Fermi level, and states are counted down to −12 eV, or −17 for Al 3p. A shell may have gaps between its marks, so its centre is a mean and needn't be a level. Weight in a distant band can pull a mark far out, and the centre too.", "Densities of states are of both spins, and are converged to about 5%, except beside narrow peaks and in dips. Those at the Fermi level are averaged over about 0.1 eV, so beside a steep edge they take in its tail.", "The rest of the states lies in shells that aren't named, such as most elements' outer s, or in no orbital, as between the atoms. Most metals' empty p shells aren't projected on, so their neighbours' counts and shares take in part of that weight."], "values": {"filled_shells": {"Ni 3d": {"electrons_per_atom": 8.9, "centre_eV": -1.85, "lower_mark_eV": -3.7, "upper_mark_eV": -0.5}, "Cu 3d": {"electrons_per_atom": 9.7, "centre_eV": -3.44, "lower_mark_eV": -4.6, "upper_mark_eV": -1.7}, "Al 3p": {"electrons_per_atom": 2.5, "centre_eV": -4.16, "lower_mark_eV": -7.6, "upper_mark_eV": -1.2}}, "states_at_the_fermi_level_per_eV_per_atom": 0.54, "mean_states_per_eV_per_atom_in_ranges_from_the_fermi_level": {"−1.5 to 0 eV": 1.6, "−0.3 to 0 eV": 0.67, "0 to 0.3 eV": 0.49, "0 to 1.5 eV": 0.37}, "shares_at_the_fermi_level_percent": {"Ni 3d": 69, "Al 3p": 14, "Cu 3d": 3, "the rest": 14}, "states_at_the_fermi_level_per_eV_per_atom_of_its_element": {"Ni 3d": 0.65, "Cu 3d": 0.12, "Al 3p": 0.27}}, "structure": {"cell": {"a": 4.4, "b": 4.087, "c": 9.055, "beta": 103.72}, "sites": [["Ni", "2e", 0.1029, 0.25, 0.3593], ["Ni", "2e", 0.3804, 0.25, 0.9297], ["Ni", "2e", 0.6647, 0.25, 0.5051], ["Ni", "2e", 0.8111, 0.25, 0.7879], ["Cu", "2e", 0.5171, 0.25, 0.2166], ["Al", "2e", 0.2327, 0.25, 0.6414], ["Al", "2e", 0.9418, 0.25, 0.0794]], "relaxed_in": "r²SCAN", "starting_structure": "a calculated one from the Alexandria database"}, "ground_state": {"method": "r²SCAN", "program": "our DFT code", "energy_above_hull_meV_per_atom": 72, "magnetic_order": "none"}, "notes_on_the_results": {"notes": ["Within 1.5 eV of the Fermi level the density of states, per eV and atom and averaged over about 0.1 eV, is highest (2.04) at −0.75 eV. Within 1.5 eV of the Fermi level it is lowest (0.29) at +1.45 eV."]}, "run_times": {"this_property": ["Our DFT code, r²SCAN single point with density of states (14 atoms, 288 k-points, 1,920-point k-mesh for the density of states): 92 s on 16 vCPUs (Intel Xeon)."]}}